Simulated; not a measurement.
{"formula": "YBiSe3", "space_group": "P2_1/m", "property": "point defect", "of": {"defect": "interstitial Bi"}, "method": {"name": "r²SCAN+rVV10 supercell at one k-point, searched from several starting structures in PBEsol, corrected for its size, and set against HSE06's band edges", "program": "VASP 6.6.1, with our DFT code for the band edges and the permittivity, and pydefect 0.10.1 for the correction"}, "notes": ["Charges from +3 to +1 were calculated, in a supercell of 50 atoms whose images lie 10.9 Å apart. There, at one mean-value k-point, away from Γ, VASP relaxed twelve defect structures with PBEsol, and then, with r²SCAN+rVV10, the best at each charge that the defect held. A relaxation stops, often at its first step in the second functional, once it is predicted to gain under 4 meV more in the first or 8 meV in the second, and that gain is counted. One that runs out of steps may have up to 50 meV left. The size correction (after Kumagai and Oba) uses a static permittivity of 12 to 38 by axis.", "Only its likeliest places were calculated, so a lower one may have been missed. Only the nearest neighbours are listed, so longer bonds may be left out.", "The remaining notes are on the crystal's structure and ground state.", "Without spin–orbit coupling, the gap in r²SCAN+rVV10 of a compound of Pb, Bi or Po can be far wider than the real one, as it is in PbTe and Bi₂Te₃.", "With spin–orbit coupling a gap in r²SCAN+rVV10 is usually too narrow, so it needn't be nearer the real one than the gap without."], "caution": "Some of these results are doubtful; see the notes after them.", "values": {"host_band_gap_eV": 1.92, "stable_charges": null, "transition_levels": [{"charges": "+3/+2", "above_valence_band_eV": null, "below_conduction_band_eV": null}, {"charges": "+2/+1", "above_valence_band_eV": null, "below_conduction_band_eV": null}, {"charges": "+1/0", "above_valence_band_eV": null, "below_conduction_band_eV": null}], "formation_energy_with_fermi_level_at_valence_band_top_eV": {"+3": -2.29, "+2": null, "+1": 0.33, "0": null}, "formation_energy_with_fermi_level_in_mid_gap_eV": null, "growth_for_these_energies": {"favours_the_defect": "most", "chemical_potentials_from_elements_at_0_K_eV": {"Bi": 0.0}, "in_equilibrium_with": ["the phases into which the crystal would decompose, in its place", "elemental Bi"]}, "opposite_growth": {"chemical_potentials_from_elements_at_0_K_eV": {"Bi": -0.75}, "in_equilibrium_with": ["the phases into which the crystal would decompose, in its place", "solid Bi₂Se₃ from the Materials Project", "solid Y₂Se₃ from the Materials Project", "solid Y₈Se₁₅ (structure by analogy)"], "adds_to_formation_energy_eV": 0.75}, "unpaired_electrons": {"+3": 0, "+2": 1, "+1": 0}}, "structure": {"cell": {"a": 7.117, "b": 4.118, "c": 10.389, "beta": 100.81}, "sites": [["Y", "2e", 0.235, 0.25, 0.4784], ["Bi", "2e", 0.3505, 0.25, 0.8555], ["Se", "2e", 0.5559, 0.25, 0.3531], ["Se", "2e", 0.748, 0.25, -0.0154], ["Se", "2e", 0.9761, 0.25, 0.6638]], "relaxed_in": "r²SCAN+rVV10", "starting_structure": "a calculated one from the Alexandria database"}, "ground_state": {"method": "r²SCAN+rVV10", "program": "our DFT code", "energy_above_hull_meV_per_atom": 36, "magnetic_order": "none"}, "notes_on_the_results": {"notes": ["Aligned by the mean electrostatic potential, HSE06's valence-band top lies 0.17 eV below r²SCAN+rVV10's, and its conduction-band bottom 0.11 eV above r²SCAN+rVV10's, whose gap is 1.64 eV with the supercell's settings. These values leave out spin–orbit coupling, which narrows the ground state's gap by 0.78 eV. Unless it is said below, a deep level stays put while those edges move, so its depth changes by that edge's shift.", "The level (+1/0) isn't settled: at a charge of 0, its electron might trap itself in so polar a crystal, and no distortion that would trap it was calculated. It isn't known whether the defect can turn negative.", "At a charge of +3, it has 6 Se at 2.86 to 3.21 Å. At a charge of +1, it has 5 Se at 2.83 to 3.36 Å, 1 Bi at 3.39 Å and 1 Y at 3.41 Å. At a charge of +2 the defect has the localised electron. 31% of its orbital is on one Bi, with 18% on another Bi and 6% on one Se, up to 5.9 Å away. The first Bi's 6 bonds to Se, of 2.86 to 3.21 Å, change by between −0.02 and +0.18 Å.", "These energies put the crystal 36 meV per atom above its competing phases of other formulas, so it is taken as level with them, which narrows the chemical potentials' range or fixes them.", "The following capture's numbers are only for information, and aren't settled, since the energy of one of its two charges isn't. At a charge of +2 the defect can capture a hole from the valence-band top, which frees 1.26 eV. The atoms then move, by 3.6 amu^½ Å in mass-weighted distance, and give 0.38 eV to phonons, so the emission peaks at 0.88 eV. Of that relaxation, 0.16 eV is the correction for the cell's size, mostly for the ions' polarisation beyond it. The motion and its forces are only those within the cell. By the forces that set off that motion, the phonons' mean energy is 17 meV, and so the Huang–Rhys factor is 22. That makes the band 0.19 eV wide at half its height in the cold, and 0.33 eV at 300 K. The two states' parabolas cross 0.52 eV up, which is the classical barrier to capture without light. Any error in HSE06's gap passes into these energies.", "The search stops at a charge of +3, though the defect has more electrons to lose. So a level may be missing, and the formation energy too high where the Fermi level is low.", "These further numbers aren't settled. With a calculated band mass of 0.54 free-electron masses, a hydrogen-like model would bind the electron at a charge of 0 by roughly 0.012 eV.", "At a charge of +2 the electron is loosely trapped. In our tests such ones came out up to 1.1 eV deeper than in HSE06, so that charge's energy and levels aren't settled. That charge may be the lowest in mid-gap, so the energy there isn't settled.", "These numbers aren't settled, and are only for information. The charges that came out stable are +3, +2, +1 and 0. With the Fermi level at the valence-band top, the formation energy came out at −1.03 eV at a charge of +2 and 2.24 eV or less at 0. A bound isn't a run's energy, but that of the next charge with a weakly bound carrier added. A localised carrier's energy is from an orbital of the distorted cell without it, and moves with its band edge from r²SCAN to HSE06. Counted from the valence-band top, the runs put the level (+3/+2) at 1.26 eV and the level (+2/+1) at 1.36 eV. In mid-gap the formation energy came out at 0.59 eV.", "With the Fermi level less than 0.76 eV above the valence-band top its energy is below zero, so it would form until it had pushed the Fermi level back."], "on_the_method": {"known_error": "This sort of defect wasn't checked systematically, but donors' levels deeper than 0.1 eV were 0.4 eV from measured ones on average, and anion vacancies' 0.6 eV; formation energies were 0.5 eV off for Schottky and Frenkel pairs, nearly all in halides, and a like calculation of neutral oxygen vacancies was 0.8 eV off."}}, "run_times": {"this_property": ["Our DFT code, r²SCAN single point, 2 runs (10 atoms): 10 s (36 k-points) and 18 s (144 k-points) on 4 vCPUs (AMD EPYC).", "Our DFT code, r²SCAN single point with band energies (10 atoms, 36 k-points, bands at 89 k-points): 8 s on 16 vCPUs (AMD EPYC).", "Our DFT code, r²SCAN single point with band energies, 2 runs (10 atoms, 36 k-points): 14 s (bands at 19 k-points) and 16 s (bands at 41 k-points) on 4 vCPUs (AMD EPYC).", "Our DFT code, HSE06 single point with band energies (10 atoms, 36 k-points, bands at 5 k-points): 2.4 min on 16 vCPUs (AMD EPYC).", "Our DFT code, r²SCAN single point with band energies (10 atoms, 72 k-points, bands at 4 k-points): 16 s on 4 vCPUs (AMD EPYC).", "Our DFT code, r²SCAN DFPT Γ-point phonons, permittivity and Born charges with their ground state (10 atoms, 48 k-points, further k-points of its own for the field's response): 1.7 min on 16 vCPUs (AMD EPYC).", "pydefect, finite-size charge corrections, 22 runs: 2 to 7 s each on 4 vCPUs, summing to 79 s.", "Its runs, timed or not, include those on the perfect crystal, and any on an element, but not those behind its hull of competing phases."]}}